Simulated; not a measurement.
{"formula": "ScFeGe", "space_group": "P-62m", "property": "relaxed structure and formation energy", "method": {"name": "r²SCAN", "program": "dft", "known_error": "On magnetic metals in our tests, it missed measured formation enthalpies by 0.08 eV per atom and volumes by 2% on average."}, "notes": ["A learned potential took the relaxation's first steps, and DFT finished it. No distortion of lower symmetry was looked for, except any that an order of spins or orbitals brings, so the crystal may be unstable against one.", "The hull is built from a list of measured and predicted phases of these elements, in the same method. Most of those were relaxed by a learned potential and then loosely by DFT, which in a few left the potential's cell as it was.", "In our tests the cohesive energies of 22 transition metals missed by 0.4 eV per atom on average, and a compound carries its elements' errors in proportion.", "A label such as Ge1 counts that element's sites, in the structure's order.", "The formation energy is relative to hcp Sc (ferromagnetic in r²SCAN, unlike the real metal; the moments lower it by about 40 meV per atom), ferromagnetic bcc Fe and diamond Ge.", "r²SCAN puts the magnetic metals Cr, Fe and Co too low in energy beside many of their compounds, so one that has been made can seem unstable, most of all where that element is among its competing phases. In our tests, the formation energies of CoSb, Co₂P, Zr₂Co, HfCo₂, FeGe, FeSi and Cr₃Si lay about 0.1 to 0.2 eV per atom above measured ones, but those of Pt's alloys with Cr or Fe (CrPt₃, FePt, FePt₃ and Fe₃Pt) lay about as far below.", "r²SCAN can give a metal moments that are too large, or that the real one lacks, and can choose the wrong order."], "caution": "Some of these results are doubtful; see the notes after them.", "values": {"formation_energy_eV_per_atom": -0.574, "energy_above_hull_meV_per_atom": 23, "cohesive_energy_eV_per_atom": 4.76, "band_gap_eV": 0.0, "states_at_fermi_level_per_eV_per_atom": 0.24, "unenhanced_sommerfeld_coefficient_mJ_per_K2_per_mol_of_atoms": 0.57, "density_g_per_cm3": 5.87, "volume_Å3_per_atom": 16.35, "magnetic_order": "antiferromagnetic", "kind_of_order_is_decided_in_this_method": true, "net_moment_μB_per_formula_unit": 0.0, "dimensions_of_bonding": 3, "is_polar": false, "nearest_neighbours_Å": {"Fe–Ge": 2.47, "Sc–Ge": 2.75}, "neighbours": {"Sc": "5 Ge (1 at 2.75 and 4 at 2.79 Å), 6 Fe (2 at 3.07 and 4 at 3.11 Å) and 4 Sc at 3.37 Å", "Fe": "4 Ge (2 at 2.47 and 2 at 2.61 Å), 2 Fe at 2.50 Å and 6 Sc (2 at 3.07 and 4 at 3.11 Å)", "Ge1": "6 Fe at 2.47 Å and 3 Sc at 2.75 Å", "Ge2": "3 Fe at 2.61 Å and 6 Sc at 2.79 Å"}, "shortest_distances_of_other_pairs_Å": {"Ge–Ge": 3.76}, "lowest_mixture_of_other_formulas": [{"formula": "ScGe", "space_group": "Cmcm", "share_of_atoms": 0.667, "formation_energy_eV_per_atom": -0.895, "structure_is_from": "the Materials Project"}, {"formula": "Fe", "share_of_atoms": 0.333}], "energy_above_that_mixture_meV_per_atom": 23}, "structure": {"cell": {"a": 6.511, "c": 4.009}, "sites": [["Sc", "3f", 0.4221, 0, 0], ["Fe", "3g", 0.7786, 0, 0.5], ["Ge", "1a", 0, 0, 0], ["Ge", "2d", "1/3", "2/3", 0.5]], "relaxed_in": "r²SCAN", "before_relaxation": {"source": "a calculated one from the Materials Project", "space_group": "P-62m", "cell": {"a": 6.585, "c": 3.952}, "sites": [["Sc", "3f", 0.416, 0, 0], ["Fe", "3g", 0.7705, 0, 0.5], ["Ge", "1a", 0, 0, 0], ["Ge", "2d", "1/3", "2/3", 0.5]]}}, "measured": ["The measured magnetic order is antiferromagnetic, helical, with k = (0, 0, 0.193), at 4 K, by neutron diffraction, on a single crystal (Karna et al., arXiv:2009.14387, 2020).", "The measured ordered moment of its Fe atoms is 0.53 μB, at 4 K, by neutron diffraction, on a single crystal (Karna et al., arXiv:2009.14387, 2020).", "The measured Néel temperature is 36 K, from the magnetic susceptibility, on a single crystal (Karna et al., arXiv:2009.14387, 2020).", "The measured direction of the moments is in the basal plane, at 4 K, by neutron diffraction, on a single crystal (Karna et al., arXiv:2009.14387, 2020).", "A real order can be non-collinear, or repeat over a longer distance than any of the few arrangements that are calculated.", "An ordered moment that is measured by neutrons includes the orbital part, and in an antiferromagnet is lowered by zero-point fluctuations of the spins, while a calculated one is the spin within a sphere."], "notes_on_the_results": {"notes": ["The states at the Fermi level are averaged over about 0.1 eV. Its bands overlap so little that this average may be what gives it most of them, so they and the Sommerfeld coefficient are only rough.", "Learned potentials relaxed some other structures of this formula and put them higher, and DFT didn't calculate them, so one may still be lower. The nearest is in space group Pnma, and is estimated to lie about 20 meV per atom higher.", "The relaxed crystal is itself among the listed phases, one from the Materials Project, and the Materials Project or the COD lists a sample in its space group.", "In its magnetic order, a distortion shifts atoms by up to 0.01 Å, which is averaged out in the structure that is given.", "It has no gap, as the valence and conduction bands overlap, by at least 0.04 eV."]}, "run_times": {"relaxation_and_ground_state": ["r²SCAN single point, 6 runs (9 atoms): from 10 s (360 k-points, light settings) to 66 s (832 k-points, spin-polarised) on 4 vCPUs (AMD EPYC), summing to 4.0 min.", "r²SCAN single point, 12 runs (spin-polarised): from 25 s to 2.7 min (both of those: 18 atoms, 180 k-points, light settings) on 16 vCPUs, summing to 17 min.", "r²SCAN relaxation, 5 runs (spin-polarised): from 93 s (18 atoms, 144 k-points, 3 steps) to 8.3 min (18 atoms, 180 k-points, 7 steps) on 16 vCPUs, summing to 19 min.", "r²SCAN single point with band energies, 3 runs (18 atoms, 512 k-points, spin-polarised): from 1.9 min (bands at 15 k-points) to 3.2 min (bands at 131 k-points) on 16 vCPUs, summing to 7.5 min.", "Together these used 12 vCPU-hours."]}}